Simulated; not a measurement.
{"fragment": "SiI2OCH3", "formula": "SiCH3OI2", "face": "NbSi₂(10-12)", "about": "Part of a network of reactions for the thermal atomic layer deposition of NbSi2 on itself. The slab was cut from the crystal at rev-vdW-DF2's lattice (a = 4.810, c = 6.607 Å), and is 7.6 Å thick, with its lowest 52% of atoms held and Si outermost. In rev-vdW-DF2 it had the lowest surface energy, by only 1 to 3%, of 24 endings of 6 low-index faces that aren't polar, each in its smallest cell, at chemical potentials midway between those of the film's equilibria with its two neighbouring solids. In rev-vdW-DF2's tests of this slab with Cl, CO and an adatom, a finer k-mesh than the energies' moved an energy of adsorption by up to 0.006 eV (0.5%), a wider cell (where the site was the same) by 0.01 eV (1.0%), and more held layers by 0.03 eV (2.5%), where the percentages are of those energies' mean size.", "method": "Plane-wave PAW DFT. rev-vdW-DF2 made the structures and vibrations, from starts that learned potentials proposed, and r²SCAN+rVV10, optB88-vdW and RPBE are single points on those structures. optB88-vdW is close kin to rev-vdW-DF2, so their agreement shows little, and RPBE has no dispersion, so it binds large fragments too weakly. A star marks what is adsorbed. Each fragment is alone in its cell on a clean face, where a film that grows is crowded and rough. Energies are electronic, with no zero-point energy unless they say so. The slab is Nb27Si60, with its lowest 45 atoms held, in a cell of 1.53 nm² by 25 Å, with a dipole correction. Its k-mesh is 2×2 shifted for structures and 3×3 shifted for energies, which are extrapolated from a Gaussian smearing of 0.2 eV. Each energy had a search for lower electronic states. rev-vdW-DF2's also tested for a magnet, and the other methods have spin only where it found one. Free molecules and solids were relaxed in rev-vdW-DF2 too, in cells and meshes of their own, and each method has one cutoff for them and the slab. Atoms count as bonded within 1.22 times the sum of their covalent radii plus 0.1 Å, and hollows of different stacking aren't told apart. Wavenumbers are with the slab held still, so by the reduced mass the stretch of a bond to one of its atoms is too low, by up to about half where that atom is much the lighter.", "search": "The learned potential PET-MAD relaxed 112 starts, which were made by docking it at random sites. It then tried 96 changes to the lowest. Another learned potential relaxed 144 more starts. DFT relaxed 5 of the proposed structures.", "known_errors": ["Against 9 binding energies of H, O and small molecules on Ru, Rh and Ir, derived from measurements, the mean absolute error was 0.33 eV (29% of the mean size) in rev-vdW-DF2, 0.49 (43%) in r²SCAN+rVV10, 0.33 (29%) in optB88-vdW and 0.29 (25%) in RPBE. In rev-vdW-DF2, all of them were too strong. RPBE's error is mostly that of NH₃ and two alkanes, which it binds too weakly or not at all. In rev-vdW-DF2, 7 differences between them of over 0.2 eV (0.61 on average) were 25% off, and 100% had the right sign. So rev-vdW-DF2 missed our pass mark (0.2 eV and 25%, with differences under 50% off and 85% right in sign). Trends between faces are barely tested. No measured case had a halogen, a precursor or a large ligand, or was on Mo or a compound.", "A random 75 early fragments were searched again, about three times as hard and from another seed. In rev-vdW-DF2 that found a state over 0.1 eV lower (3% of a mean formation energy) in 6 of them, by at most 0.8 eV. The larger ones among them had had about 50 to 65 starts on PET-MAD, where later ones have 112."], "first_starts_that_became_something_else_on_PET-MAD": {"SiIOCH3* + I*": 38, "SiOCH3* + 2 I*": 6, "CH3O* + SiI* + I*": 1}, "formation_energy_eV": {"reaction": "CH4(g) + H2O(g) + SiH4(g) + 2 HI(g) → SiI2OCH3* + 4.5 H2(g)", "rev-vdW-DF2": -2.62, "r²SCAN+rVV10": -2.55, "optB88-vdW": -2.69, "RPBE": -0.9, "range": "1.79 eV, 82% of their mean size (0.14 eV without RPBE)", "signs": "agree"}, "in_rev-vdW-DF2": {"bonded": "O to 1 Si; Si to 1 Nb and 1 Si; I to 1 Nb", "bonds_to_the_slab_Å": {"O5–Si(s)": [1.89], "Si6–Nb(s)": [2.54], "Si6–Si(s)": [2.79], "I8–Nb(s)": [3.17]}, "own_bonds_Å": {"C1–H2": 1.1, "C1–H3": 1.1, "C1–H4": 1.1, "C1–O5": 1.46, "O5–Si6": 1.79, "Si6–I7": 2.5, "Si6–I8": 2.64}, "bader_charge_e": -0.64, "bader_charges_e": {"C1": 0.41, "H2": 0.04, "H3": 0.05, "H4": 0.05, "O5": -1.44, "Si6": 1.11, "I7": -0.46, "I8": -0.41}, "work_function_eV": {"clean": 4.98, "with_it": 4.58}, "d_band_centre_of_the_bonded_atoms_when_clean_eV": 0.62, "largest_move_of_a_slab_atom_Å": 0.16, "poses_and_their_eV_above_it_on_the_structures_mesh": [["O to 1 Si; Si to 1 Nb and 1 Si; I to 1 Nb", 0.0], ["O to 1 Si; Si to 1 Nb and 1 Si", 0.04], ["O to 1 Si; Si to 1 Nb and 1 Si; I to 1 Nb", 0.06], ["O to 1 Si; Si to 1 Nb and 2 Si; I to 1 Nb and 1 Si", 0.12]], "structure_Å": "C1 0.00 0.00 2.88; H2 -0.59 0.92 2.98; H3 -0.64 -0.84 2.58; H4 0.54 -0.23 3.80; O5 0.98 0.19 1.82; Si6 2.39 1.28 1.65; I7 3.57 0.92 3.83; I8 1.16 3.58 2.01; Si(s) 0.74 -0.24 -0.01; Nb(s) 3.10 0.98 -0.76; Nb(s) 1.66 3.89 -1.10"}, "doubts": ["Some of these results are doubtful; see the notes after them."], "notes_on_the_results": {"doubts": ["In DFT 1 of its 5 starts didn't stay whole, and the lowest of those became SiIOCH3* + I*, so this minimum may be a high and short-lived one, whose energy is no guide to how strongly the face binds it."]}, "run_times": ["a search for a fragment's poses with the learned potential PET-MAD (95 atoms): 667 s on 16 vCPUs (AMD EPYC).", "relaxations with a learned potential, and not DFT (95 atoms): 23 s on one shared H100.", "rev-vdW-DF2 relaxation of a slab, 6 runs (87 to 95 atoms): 33 to 512 s each on 16 vCPUs (AMD EPYC, Intel Xeon).", "rev-vdW-DF2 single point on a slab, with a search for lower electronic states, 4 runs (87 to 95 atoms): 16 to 671 s each on 16 vCPUs (AMD EPYC, Intel Xeon).", "r²SCAN+rVV10 single point on a slab, with a search for lower electronic states, 2 runs (87 to 95 atoms): 89 to 209 s each on 16 vCPUs (AMD EPYC).", "optB88-vdW single point on a slab, with a search for lower electronic states, 2 runs (87 to 95 atoms): 48 to 72 s each on 16 vCPUs (AMD EPYC, Intel Xeon).", "RPBE single point on a slab, with a search for lower electronic states, 2 runs (87 to 95 atoms): 24 to 142 s each on 16 vCPUs (AMD EPYC, Intel Xeon).", "rev-vdW-DF2 force constants of an adsorbate by finite differences in the DFT code, 2 runs (95 atoms): 559 to 710 s each on 16 vCPUs (Intel Xeon)."]}